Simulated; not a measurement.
{"formula": "Mn3Cr(PO4)6", "space_group": "R3", "property": "orbital make-up of the electronic states", "method": {"name": "r²SCAN+U (U = 1.7 eV on Mn and 1 eV on Cr), with Löwdin's projections of the states", "program": "our DFT code", "known_error": "In our tests on eleven compounds of Cr to Ni, VASP's U, which acts on other orbitals than our DFT code's, gave the d states 1 to 9 points more of the valence edge, in one made the lowest empty state another band's, and moved the d states' centre up by up to 0.4 eV and the anion's p down by up to 0.6 in the five where those were compared, while another choice of orbitals often changes a share by 10 to 60% of itself."}, "notes": ["Our DFT code projects the states on free atoms' orbitals, made orthogonal by Löwdin's method, and our own script averages over energy, so counts and shares are approximate.", "A shell's centre is the mean energy of the middle 80% of its filled states, over all its element's atoms, and its marks are the means around their 10% and 90% points. Its count includes its share of the bonds, so a formally empty shell has one too.", "What a shell has below the lowest energy that is counted, as in the 2s bands of N, O and F, is left out, so its count can be short.", "Energies are from the valence-band top, and states are counted down to −12 eV. A shell may have gaps between its marks, so its centre is a mean and needn't be a level. Weight in a distant band can pull a mark far out, and the centre too.", "The U lowers the filled states of the shell that it acts on and raises the empty ones, so these figures depend on its size.", "The shares of the highest filled and the lowest empty state are means over any states that are degenerate with them. Those within 0.3 eV can differ, since a flatter band nearby can outweigh that state.", "The rest of the states lies in shells that aren't named, such as most elements' outer s, or in no orbital, as between the atoms. Most metals' empty p shells aren't projected on, so their neighbours' counts and shares take in part of that weight.", "The remaining notes are on the crystal's structure and ground state.", "In our tests on oxides, the gap in r²SCAN with a U missed measured ones by 0.5 eV on average, and was about as often too wide as too narrow.", "r²SCAN+U can choose the wrong magnetic order, or give one to a crystal that really has none."], "caution": "The crystal's structure or ground state is in some doubt; see the notes after the results.", "structure": {"cell": {"a": 8.092, "c": 21.354}, "sites": [["Mn", "3a", 0, 0, 0], ["Mn", "3a", 0, 0, 0.2152], ["Mn", "3a", 0, 0, 0.5082], ["Cr", "3a", 0, 0, 0.7213], ["P", "9b", 0.0021, 0.2859, 0.6091], ["P", "9b", 0.0004, 0.7215, 0.1116], ["O", "9b", -0.0175, 0.8114, 0.7704], ["O", "9b", 0.0927, 0.2235, 0.265], ["O", "9b", 0.0858, 0.2179, 0.5573], ["O", "9b", -0.0002, 0.8088, 0.0488], ["O", "9b", 0.1473, 0.4819, 0.3381], ["O", "9b", 0.202, 0.7528, 0.8309], ["O", "9b", 0.1984, 0.7521, 0.1234], ["O", "9b", 0.135, 0.4998, 0.6151]], "relaxed_in": "r²SCAN+U (U = 1.7 eV on Mn and 1 eV on Cr)", "starting_structure": "a calculated one from the Materials Project"}, "values": {"filled_shells": {"Mn 3d": {"electrons_per_atom": 4.7, "centre_eV": -4.19, "lower_mark_eV": -6.6, "upper_mark_eV": -1.2}, "Cr 3d": {"electrons_per_atom": 3.9, "centre_eV": -4.32, "lower_mark_eV": -7.9, "upper_mark_eV": -1.2}, "P 3p": {"electrons_per_atom": 1.0, "centre_eV": -5.15, "lower_mark_eV": -6.8, "upper_mark_eV": -2.0}, "O 2p": {"electrons_per_atom": 4.9, "centre_eV": -2.98, "lower_mark_eV": -6.9, "upper_mark_eV": -0.5}}, "shares_within_0.3_eV_of_the_valence_band_top_percent": {"O 2p": 95, "Mn 3d": 3, "Cr 3d": 1, "the rest": 1}, "shares_within_0.3_eV_of_the_conduction_band_bottom_percent": {"O 2p": 53, "Cr 3d": 39, "Mn 3d": 3, "P 3p": 1, "the rest": 4}, "shares_of_the_highest_filled_state_percent": {"O 2p": 97, "Mn 3d": 1, "the rest": 1}, "shares_of_the_lowest_empty_state_percent": {"O 2p": 48, "Cr 3d": 41, "Mn 3d": 6, "P 3p": 1, "the rest": 5}, "other_spins_edge_below_the_valence_band_top_eV": 0.04, "other_spins_edge_above_the_conduction_band_bottom_eV": 1.11, "top_and_bottom_have_opposite_spins": false}, "ground_state": {"method": "r²SCAN+U", "program": "our DFT code", "energy_above_hull_meV_per_atom": 69, "magnetic_order": "ferromagnetic", "kind_of_order_is_decided_in_this_method": false}, "notes_on_the_results": {"notes": ["The remaining notes are on the crystal's structure and ground state.", "The crystal's relaxation moved far from the starting structure.", "The magnetic order is undecided, since the lowest states are too close to rank with confidence.", "The electrons with a U may settle in several states, and this is the lowest that a search found in this cell."]}, "run_times": {"this_property": ["Our DFT code, r²SCAN+U single point with density of states (34 atoms, 5×5×5 k-mesh, 9×9×9 k-mesh for the density of states, spin-polarised): 5.4 min on 16 vCPUs (Intel Xeon)."]}}